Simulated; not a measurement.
{"formula": "ScTaS4", "space_group": "C2/m", "property": "electronic permittivity and Born charges", "method": {"name": "HSE06 perturbation theory, with the ions held, on the structure from r²SCAN+rVV10", "program": "dft", "known_error": "In our tests of HSE06 on 19 crystals without moments, the electronic permittivity was typically 2% from the measured one, and at worst 35% too low."}, "notes": ["The indices and the reflectance, at normal incidence, hold well below the gap and above the vibrations, and the polarisability is by Clausius and Mossotti's relation. A single permittivity is a mean over directions, and the single index and the reflectance follow from the mean electronic permittivity. The principal indices are listed lowest first, and the birefringence is their spread.", "Tensors have x along a and y in the plane of a and b, and a Born tensor is that of the atom at its site's listed position, with a row for each direction of the field. An element's sites are numbered in the structure's order.", "The values leave out spin–orbit coupling."], "caution": "Some of these results are doubtful; see the notes after them.", "values": {"electronic_permittivity": 8.99, "refractive_index": 3.0, "principal_refractive_indices": [2.371, 3.086, 3.44], "birefringence": 1.068, "reflectance_below_the_gap": 0.25, "electronic_polarisability_Å3_per_formula_unit": 22.1, "electronic_permittivity_tensor": [[6.73, 0, -1.76], [0, 11.8, 0], [-1.76, 0, 8.42]], "born_charges_e": [{"site": "Sc", "mean": 3.39, "tensor": [[1.32, 0, -1.9], [0, 3.74, 0], [-0.97, 0, 5.11]]}, {"site": "Ta", "mean": 7.36, "tensor": [[5.17, 0, -2.05], [0, 11.15, 0], [-2.75, 0, 5.75]]}, {"site": "S1", "mean": -2.94, "tensor": [[-1.12, 0, 0.31], [0, -5.25, 0], [0.49, 0, -2.44]]}, {"site": "S2", "mean": -2.44, "tensor": [[-2.12, 0, 1.66], [0, -2.19, 0], [1.37, 0, -2.99]]}]}, "structure": {"cell": {"a": 13.129, "b": 3.543, "c": 6.21, "beta": 118.15}, "sites": [["Sc", "2a", 0, 0, 0], ["Ta", "2d", 0, 0.5, 0.5], ["S", "4i", 0.1239, 0, 0.7782], ["S", "4i", 0.3781, 0, 0.6947]], "relaxed_in": "r²SCAN+rVV10", "starting_structure": "a calculated one from the Alexandria database"}, "ground_state": {"method": "r²SCAN+rVV10", "program": "dft", "energy_above_hull_meV_per_atom": 20, "magnetic_order": "none"}, "notes_on_the_results": {"notes": ["Those differ slightly, which adds to the error of any difference between the runs, and can by itself fail a check.", "The field's first k-mesh was too coarse, so HSE06's response is from a finer one.", "Light that passes straight through the layers has indices of 3.081 and 3.440, which differ by 0.358.", "Where the gap without exact exchange is narrow or closed, as it is here, HSE06's electronic permittivity can be far off.", "The structure's stability wasn't tested in HSE06. In r²SCAN+rVV10 a vibration at Γ is imaginary, at 120i cm⁻¹.", "The remaining notes are on the crystal's structure and ground state.", "In r²SCAN+rVV10, a gap as narrow as this crystal's is often half the real one, or less."]}, "run_times": {"this_property": ["HSE06 single point (6 atoms, 60 k-points): 10 s on 16 vCPUs (Intel Xeon).", "HSE06 DFPT permittivity and Born charges with their ground state (6 atoms, 60 k-points): 38 min on 16 vCPUs (Intel Xeon).", "HSE06 DFPT permittivity and Born charges with their ground state (6 atoms, 288 k-points, further k-points of its own for the field's response): 4.8 min on 32 vCPUs (Intel Xeon).", "Together these used 13 vCPU-hours."]}}